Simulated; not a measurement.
{"formula": "BaSrCa4", "space_group": "F-43m", "property": "magnetic ground state among collinear orders", "method": {"name": "r²SCAN", "program": "dft", "known_error": "On metals with no moment on V to Ni or in an f shell in our tests, it told rightly whether a magnet has a net moment or is an antiferromagnet in 4 of 7, gave moments to 7 of 18 that have no magnetic order, and made weak magnets' moments several times too large. Its competing phases and elements may have used any of our builds. Put on one zero, their energies agreed within 0.13 meV per atom in nine of ten, but about one magnetic run in fifty ended in another state."}, "notes": ["The moments are spins alone, and a site's is that within a sphere whose radius is about 0.4 of its atom's shortest bond.", "The polarisation is averaged over about 0.1 eV."], "caution": "Some of these results are doubtful; see the notes after them.", "values": {"magnetic_order": "ferrimagnetic", "kind_of_order_is_decided_in_this_method": true, "net_moment_μB_per_formula_unit": 0.02, "magnetisation_T": 0.001, "site_moments_μB": {"Ba": 0.09, "Sr": -0.09}, "spin_polarisation_at_fermi_level_percent": 26, "list_of_orders": [{"order": "weak moments", "energy_meV_per_magnetic_atom": 0}, {"order": "spins opposed in 2/3 of the Ba–Ba pairs at 7.58 Å", "energy_meV_per_magnetic_atom": 104}, {"order": "no moments", "energy_meV_per_magnetic_atom": 138}]}, "structure": {"cell": {"a": 10.719}, "sites": [["Ba", "4a", 0, 0, 0], ["Sr", "4c", 0.25, 0.25, 0.25], ["Ca", "16e", 0.6247, 0.6247, 0.6247]], "relaxed_in": "r²SCAN", "starting_structure": "a calculated one from the Alexandria database"}, "ground_state": {"method": "r²SCAN", "program": "dft", "energy_above_hull_meV_per_atom": 0}, "notes_on_the_results": {"notes": ["By their coarse meshes of k-points, the list's energies can be several meV off.", "Spins are opposed in all of the Ba–Sr pairs at 4.64 Å. DFT often gives a metal weak moments that the real one lacks, so this one's may not be real.", "This is the lowest state found from five collinear starts. The list's distances and energies, per Ba or Sr atom, are from rougher runs with fewer k-points, on the structure relaxed from parallel spins. With the two compared states relaxed and with the full k-points, the best other state whose large spins aren't parallel (spins opposed in 2/3 of the pairs at 7.58 Å) lies 105 meV per Ba or Sr atom higher."]}}